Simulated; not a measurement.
{"formula": "SrRuO3", "space_group": "Cm", "property": "band gap", "method": {"name": "HSE06, without phonons or spin–orbit coupling", "program": "dft", "known_error": "In our one test on a magnet of a 4d or 5d metal HSE06's gap was about 2 eV wider than the measured one, and in 44 magnetic insulators of 3d metals it missed by 0.7 eV on average."}, "notes": ["Whether the gap is direct is judged in the zone of the magnetic cell, which is twice as large as the crystal's primitive cell and folds its bands.", "The remaining notes are on the crystal's structure and ground state.", "r²SCAN can choose the wrong magnetic order, or give one to a crystal that really has none."], "caution": "Some of these results are doubtful; see the notes after them.", "values": {"band_gap_eV": 1.17, "gap_type": "indirect", "least_direct_gap_eV": 1.28}, "measured": ["Measured on SrRuO3 (Pnma): band gap 0 eV (a metal, no gap).", "Measured on SrRuO3 (phase not stated): band gap 0 eV (metallic, no gap)."], "structure": {"cell": {"a": 9.698, "b": 5.607, "c": 7.668, "beta": 113.41}, "sites": [["Sr", "2a", 0, 0, 0], ["Sr", "2a", 0.1979, 0, 0.6389], ["Sr", "2a", 0.42, 0, 0.2804], ["Ru", "2a", 0.5797, 0, 0.7977], ["Ru", "2a", 0.7222, 0, 0.1471], ["Ru", "2a", 0.8164, 0, 0.4994], ["O", "2a", 0.5025, 0, 0.004], ["O", "2a", 0.6497, 0, 0.5942], ["O", "2a", 0.9411, 0, 0.3426], ["O", "4b", 0.1999, 0.2475, 0.3148], ["O", "4b", 0.2358, 0.2629, 0.9587], ["O", "4b", 0.4316, 0.2573, 0.6811]], "relaxed_in": "r²SCAN", "starting_structure": "a calculated one from the Open Quantum Materials Database"}, "ground_state": {"method": "r²SCAN", "program": "dft", "energy_above_hull_meV_per_atom": 51, "band_gap_eV": 0.12, "magnetic_order": "antiferromagnetic"}, "notes_on_the_results": {"notes": ["HSE06 can hold up moments and open a false gap in a compound of a 4d or 5d metal that is really a metal, as many ruthenates and molybdates are.", "The remaining notes are on the crystal's structure and ground state.", "The crystal's relaxation began in space group R-3m with 15 atoms in the primitive cell, and didn't keep that symmetry.", "The crystal lies 51 meV per atom above another structure of this formula, one from the Materials Project in space group Pnma.", "Against the structure on which the magnetic orders were first compared, the lowest one's relaxation strains the crystal by up to 2.0% and shifts atoms by up to 0.52 Å.", "The ground state leaves out spin–orbit coupling, which is strong on Ru, and can change or remove the moments, and with them the order and any gap."]}, "run_times": {"this_property": ["HSE06 single point with band energies (30 atoms, 24 k-points, bands at 5 k-points, spin-polarised): 2.8 min on 16 vCPUs (AMD EPYC)."]}}